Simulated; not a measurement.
{"material": "amorphous SiO₂/largely crystalline HfO₂ with an oxide layer of 50% Al and 50% Tm", "family": "dipole layers between amorphous silica and largely crystalline hafnia", "design": {"dopant": "Tm", "codopant": "Al", "share": 50}, "added_cations_1e14_per_cm2": {"Al": 3.63, "Tm": 3.63}, "method": "Learned potentials made this structure. NEP89 quenched the two films, and PET-MAD relaxed them, and then, with every mass set to 25 u, melted the middle of the stack at 5000 K, held it at 3200 K for 4.5 ps, cooled it to 1400 K in 9 ps and then to 100 K, and relaxed it. r²SCAN in our DFT code at 500 eV (PAW, Γ point, dipole correction) then relaxed it for up to 12 steps, towards 0.12 eV/Å. Atoms tagged 0 stayed where the potentials put them, and those tagged 2 moved as one body. The undoped stacks' and crystalline oxides' values were calculated beforehand in our DFT code, with the same PAW files. A threshold shift is the vacuum step of a blank, which is the same stack with a layer of HfO₂, less this stack's. The learned potential is poor for open 4f shells, so it melted Lu in place of Tm, and only the DFT relaxation tells the two apart. There Tm is trivalent, with its 4f electrons held in the core, so their levels are left out of the gap.", "check_against_measurements": "This method missed its check: for six elements, differences between mean shifts were 0.32 V off, where 0.25 was allowed and predicting no change gives 0.44. That supports a large change's direction, and not its size. The other quantities are unchecked. Measured with Al alone, in other stacks: +40 mV for each 10¹⁴/cm² (Suarez-Segovia et al., IEEE Electron Device Letters), and +0.12 V for 0.56 nm of its oxide (Zheng et al., IEEE Transactions on Electron Devices, 2022). No measured shift was compared for Tm.", "limits": "There is no silicon channel, gate metal or fixed charge, and the layer was put at the interface by hand. The potentials have no explicit long-range electrostatics. PET-MAD's energies favour large dipoles more than r²SCAN's do, so it probably exaggerates differences between layers. The slab's free faces can set its gap. The melt's height is fixed by an assumed volume for each oxide, which the added thickness mostly repeats.", "note": "This is one small glass. Its step scatters from glass to glass by 0.6 to 1.2 V, depending on the layer, so only the mean of many is a prediction. A state's shares are as our DFT code divides it among the atoms, and another division would give other shares.", "caution": "Some of these results are doubtful; see the notes after them.", "zero_of_the_shifts": "The blank only adds HfO₂ to HfO₂, which should shift nothing, yet its vacuum step lies 0.26 ± 0.05 V from that of the stack with no layer, for an unknown cause. So the zero of these shifts is unsure by about that much, and those from the blank were mostly more negative than the measured ones. This layer's mean shift is negative from the blank and positive from the stack with no layer, so the calculation doesn't show which way it moves a threshold.", "threshold_shift_of_all_cells_V": {"mean": -0.088, "standard_error": 0.086, "cells": 127, "mean_from_the_stack_with_no_layer": 0.173}, "r2SCAN": {"vacuum_step_hafnia_less_silica_eV": -2.786, "slab_gap_eV": 2.858, "highest_filled_state_shares": {"O": 0.94, "Si": 0.04, "Hf": 0.0, "Al": 0.0, "Tm": 0.02}, "lowest_empty_state_shares": {"O": 0.4, "Si": 0.0, "Hf": 0.6, "Al": 0.0, "Tm": 0.0}, "threshold_shift_V": 1.87, "largest_force_left_eV_per_angstrom": 0.114, "dopants": {"Al": {"effective_coordination_number": 3.92, "oxygen_bond_angstrom": 1.783, "share_of_its_oxygens_on_Si": 0.44, "share_of_its_oxygens_on_Hf": 0.56}, "Tm": {"effective_coordination_number": 4.69, "oxygen_bond_angstrom": 2.167, "share_of_its_oxygens_on_Si": 0.48, "share_of_its_oxygens_on_Hf": 0.71}}, "Si_O_Si_bridges": 40, "oxygens_on_one_Si": 16, "O_O_bonds": 0}, "structure_from_the_learned_potentials": {"cell_angstrom": [10.5, 10.5, 29.0], "elements": "O O O O O O O O O O Si O O Si O Si O Si Si Si O O Si O Si Si O O O O O O O O O Si Si Si Si O O O O Si Si Si Si O O O O O O Si O Si Si Si O Si Si O O O Si O O O O O O O O O Hf O O Hf O O O O Hf Hf O Hf Hf O O O O O O O Hf Hf Hf O O O Hf O O O O Hf O O O O O Hf Hf O O O O Hf O O O Hf Hf O O Hf Hf O O O Hf O Hf O O Hf Hf O Hf O Hf O O O Al O Tm O Tm O O Al O O O Tm O Tm O Al Al O O O", "tags": "11111101011001100110110011000111111010000000110010101101010001010100000021221212222211112112111112211221111222121222221121212211222221111121221111111111111111111111", "positions_angstrom": [[1.517, 7.081, 11.63], [3.01, 5.172, 12.747], [8.33, 9.507, 10.057], [0.046, 0.031, 10.919], [10.124, 3.838, 10.448], [10.453, 6.294, 13.605], [4.453, 9.65, 6.777], [9.694, 0.42, 13.472], [8.537, 1.467, 6.328], [9.456, 6.23, 11.13], [2.668, 5.952, 11.377], [7.376, 3.233, 5.015], [0.946, 4.693, 7.017], [5.842, 5.057, 14.819], [5.957, 0.062, 10.563], [6.876, 3.673, 8.938], [5.668, 2.308, 6.54], [3.258, 1.846, 11.971], [1.226, 3.532, 10.381], [7.638, 4.477, 6.056], [7.63, 4.627, 10.01], [6.977, 2.118, 9.381], [7.037, 1.801, 5.8], [3.736, 7.984, 8.836], [9.998, 0.64, 15.056], [9.784, 10.076, 9.558], [4.227, 7.091, 6.429], [0.634, 2.072, 6.608], [2.06, 8.692, 6.91], [1.373, 9.582, 13.151], [4.622, 3.947, 14.744], [4.116, 6.404, 10.757], [3.465, 0.358, 11.457], [1.823, 2.564, 11.518], [9.78, 8.472, 12.27], [10.15, 5.696, 7.041], [6.95, 9.334, 10.908], [1.544, 3.213, 7.346], [5.978, 0.838, 9.187], [6.539, 0.26, 5.423], [0.088, 8.867, 8.742], [5.784, 6.479, 8.405], [7.687, 3.846, 7.554], [4.573, 2.698, 7.666], [6.745, 8.838, 13.953], [4.957, 7.223, 9.626], [0.469, 8.68, 7.16], [9.09, 5.178, 5.915], [6.111, 8.017, 10.44], [5.279, 3.87, 8.58], [4.44, 2.958, 11.807], [10.352, 9.984, 6.385], [1.992, 4.954, 10.317], [0.009, 9.928, 12.444], [9.738, 0.863, 8.515], [10.455, 7.028, 12.122], [5.798, 6.813, 6.798], [9.198, 5.106, 10.008], [4.536, 1.378, 8.622], [9.944, 0.983, 6.915], [3.575, 8.362, 7.247], [7.129, 9.469, 12.503], [6.461, 5.6, 5.969], [7.061, 9.643, 15.332], [6.073, 9.755, 6.64], [1.198, 5.552, 18.458], [9.519, 5.755, 8.534], [6.605, 8.215, 6.488], [3.15, 3.108, 7.005], [6.627, 10.364, 8.055], [1.504, 2.949, 8.934], [10.481, 7.232, 6.643], [4.672, 1.346, 22.168], [9.974, 8.074, 19.202], [1.17, 8.067, 23.557], [1.167, 9.321, 21.974], [6.351, 1.891, 16.564], [6.418, 5.482, 22.457], [5.57, 6.278, 15.857], [1.172, 6.595, 22.169], [6.418, 4.108, 23.927], [8.166, 9.323, 21.974], [9.919, 5.484, 22.457], [4.671, 2.815, 23.559], [4.662, 10.359, 18.398], [1.097, 4.162, 19.936], [7.906, 2.991, 16.618], [1.537, 4.324, 15.278], [8.169, 6.598, 22.167], [3.187, 9.688, 15.695], [2.901, 10.384, 20.378], [1.172, 4.069, 21.977], [1.031, 1.079, 15.379], [6.571, 0.01, 20.286], [4.139, 7.927, 15.769], [1.117, 9.285, 19.802], [3.205, 1.239, 18.868], [2.921, 1.668, 23.985], [2.919, 4.108, 23.936], [7.811, 9.996, 18.038], [8.401, 3.889, 19.866], [9.914, 1.669, 23.984], [2.921, 6.919, 23.985], [7.778, 2.427, 18.626], [2.647, 2.91, 19.754], [1.566, 6.201, 15.027], [2.914, 5.348, 20.393], [6.419, 9.359, 23.932], [8.17, 1.351, 22.159], [4.669, 6.597, 22.166], [1.59, 10.359, 18.173], [9.917, 0.233, 22.458], [4.53, 4.109, 19.876], [6.418, 6.916, 23.984], [9.919, 6.919, 23.983], [4.675, 9.322, 21.972], [4.666, 4.07, 21.976], [2.919, 0.233, 22.457], [2.764, 7.906, 19.478], [5.954, 5.304, 13.232], [1.168, 1.346, 22.174], [4.679, 8.834, 19.67], [4.671, 8.067, 23.557], [2.964, 7.377, 14.277], [2.92, 9.36, 23.926], [8.169, 2.817, 23.553], [6.375, 0.974, 18.338], [3.17, 1.539, 13.606], [8.169, 4.075, 21.971], [6.424, 1.666, 23.982], [8.168, 8.067, 23.558], [9.918, 4.11, 23.928], [6.422, 0.23, 22.456], [6.576, 7.87, 19.763], [2.98, 1.663, 16.97], [9.841, 6.386, 18.121], [8.178, 9.205, 19.877], [10.128, 2.9, 19.738], [1.169, 2.818, 23.561], [8.16, 7.415, 17.058], [2.92, 5.48, 22.462], [9.914, 9.36, 23.93], [9.914, 10.328, 20.355], [4.85, 7.918, 17.845], [2.028, 0.184, 16.475], [5.131, 8.668, 14.009], [8.753, 6.209, 14.96], [5.015, 2.304, 19.151], [3.351, 9.825, 13.297], [7.346, 4.518, 15.367], [10.439, 6.562, 16.25], [8.232, 9.163, 16.51], [7.604, 7.488, 14.059], [9.793, 5.416, 20.26], [2.66, 6.829, 16.73], [2.841, 2.794, 15.212], [4.37, 5.323, 18.326], [6.304, 6.422, 18.034], [6.449, 4.893, 20.13], [2.864, 6.375, 18.448], [4.546, 4.331, 12.835], [9.752, 9.793, 15.939], [8.415, 4.868, 17.976], [9.117, 1.91, 15.616]]}, "structure_after_r2SCAN": {"cell_angstrom": [10.5, 10.5, 29.0], "elements": "O O O O O O O O O O Si O O Si O Si O Si Si Si O O Si O Si Si O O O O O O O O O Si Si Si Si O O O O Si Si Si Si O O O O O O Si O Si Si Si O Si Si O O O Si O O O O O O O O O Hf O O Hf O O O O Hf Hf O Hf Hf O O O O O O O Hf Hf Hf O O O Hf O O O O Hf O O O O O Hf Hf O O O O Hf O O O Hf Hf O O Hf Hf O O O Hf O Hf O O Hf Hf O Hf O Hf O O O Al O Tm O Tm O O Al O O O Tm O Tm O Al Al O O O", "tags": "11111101011001100110110011000111111010000000110010101101010001010100000021221212222211112112111112211221111222121222221121212211222221111121221111111111111111111111", "positions_angstrom": [[1.542, 7.178, 11.509], [2.954, 5.246, 12.736], [8.336, 9.471, 9.994], [0.015, 0.07, 10.898], [10.083, 3.841, 10.445], [10.553, 6.287, 13.474], [4.453, 9.65, 6.777], [9.704, 0.467, 13.45], [8.537, 1.467, 6.328], [9.455, 6.275, 11.084], [2.644, 5.988, 11.32], [7.376, 3.233, 5.015], [0.946, 4.693, 7.017], [5.874, 5.093, 14.678], [5.97, 0.056, 10.563], [6.876, 3.673, 8.938], [5.668, 2.308, 6.54], [3.243, 1.882, 11.865], [1.181, 3.537, 10.368], [7.638, 4.477, 6.056], [7.613, 4.645, 10.01], [6.975, 2.12, 9.394], [7.037, 1.801, 5.8], [3.736, 7.984, 8.836], [10.086, 0.695, 15.01], [9.784, 10.076, 9.534], [4.227, 7.091, 6.429], [0.634, 2.072, 6.608], [2.06, 8.692, 6.91], [1.405, 9.7, 13.128], [4.653, 3.988, 14.616], [4.119, 6.367, 10.727], [3.422, 0.408, 11.302], [1.77, 2.587, 11.526], [9.827, 8.511, 12.268], [10.15, 5.696, 7.041], [6.973, 9.326, 10.86], [1.544, 3.213, 7.346], [5.978, 0.838, 9.187], [6.539, 0.26, 5.423], [0.088, 8.867, 8.742], [5.784, 6.479, 8.405], [7.687, 3.846, 7.554], [4.573, 2.698, 7.666], [6.882, 8.896, 13.9], [4.958, 7.218, 9.612], [0.469, 8.68, 7.16], [9.09, 5.178, 5.915], [6.089, 8.018, 10.456], [5.279, 3.87, 8.58], [4.374, 3.045, 11.68], [10.352, 9.984, 6.385], [1.93, 4.971, 10.318], [0.027, 9.982, 12.418], [9.738, 0.863, 8.515], [10.49, 7.077, 12.025], [5.798, 6.813, 6.798], [9.177, 5.119, 9.992], [4.536, 1.378, 8.622], [9.944, 0.983, 6.915], [3.575, 8.362, 7.247], [7.241, 9.48, 12.439], [6.461, 5.6, 5.969], [7.295, 9.737, 15.223], [6.073, 9.755, 6.64], [1.312, 5.55, 18.333], [9.519, 5.755, 8.534], [6.605, 8.215, 6.488], [3.15, 3.108, 7.005], [6.627, 10.364, 8.055], [1.504, 2.949, 8.934], [10.481, 7.232, 6.643], [4.766, 1.28, 22.057], [10.088, 8.061, 19.062], [1.264, 8.001, 23.446], [1.261, 9.255, 21.863], [6.4, 1.892, 16.473], [6.513, 5.416, 22.346], [5.628, 6.292, 15.749], [1.266, 6.529, 22.059], [6.512, 4.042, 23.816], [8.26, 9.257, 21.864], [10.014, 5.418, 22.346], [4.766, 2.749, 23.448], [4.772, 10.346, 18.295], [1.2, 4.157, 19.802], [7.926, 3.021, 16.506], [1.645, 4.338, 15.202], [8.263, 6.532, 22.056], [3.231, 9.714, 15.609], [2.999, 10.34, 20.272], [1.267, 4.004, 21.866], [1.113, 1.177, 15.3], [6.684, -0.012, 20.187], [4.204, 7.977, 15.64], [1.21, 9.255, 19.68], [3.306, 1.219, 18.769], [3.016, 1.602, 23.874], [3.013, 4.043, 23.825], [7.929, 10.01, 17.938], [8.5, 3.898, 19.736], [10.009, 1.603, 23.874], [3.016, 6.853, 23.874], [7.838, 2.455, 18.516], [2.741, 2.902, 19.627], [1.694, 6.193, 14.834], [3.008, 5.314, 20.303], [6.513, 9.293, 23.822], [8.264, 1.285, 22.048], [4.764, 6.532, 22.055], [1.662, 10.351, 18.083], [10.011, 0.167, 22.347], [4.618, 4.094, 19.758], [6.512, 6.85, 23.873], [10.014, 6.853, 23.872], [4.77, 9.256, 21.861], [4.761, 4.004, 21.865], [3.013, 0.167, 22.346], [2.847, 7.874, 19.339], [5.937, 5.379, 13.097], [1.263, 1.28, 22.063], [4.764, 8.81, 19.534], [4.765, 8.001, 23.446], [3.062, 7.473, 14.118], [3.014, 9.294, 23.815], [8.264, 2.751, 23.442], [6.475, 0.97, 18.234], [3.278, 1.528, 13.49], [8.264, 4.009, 21.86], [6.518, 1.6, 23.871], [8.263, 8.001, 23.447], [10.012, 4.044, 23.818], [6.516, 0.164, 22.346], [6.672, 7.858, 19.622], [3.056, 1.646, 16.897], [9.952, 6.386, 17.954], [8.276, 9.184, 19.751], [10.217, 2.912, 19.601], [1.264, 2.753, 23.45], [8.281, 7.445, 16.968], [3.015, 5.415, 22.351], [10.009, 9.294, 23.819], [10.007, 10.289, 20.262], [4.917, 7.9, 17.731], [2.061, 0.192, 16.382], [5.268, 8.772, 14.002], [8.85, 6.16, 14.81], [5.108, 2.277, 19.079], [3.418, 9.819, 13.133], [7.358, 4.511, 15.221], [10.546, 6.522, 16.096], [8.405, 9.184, 16.418], [7.666, 7.497, 14.036], [9.899, 5.406, 20.16], [2.749, 6.814, 16.558], [2.898, 2.752, 15.112], [4.457, 5.316, 18.216], [6.412, 6.42, 17.896], [6.536, 4.884, 20.032], [2.961, 6.378, 18.264], [4.518, 4.402, 12.721], [9.946, 9.841, 15.918], [8.488, 4.896, 17.848], [9.191, 1.943, 15.593]]}, "notes_on_the_results": {"known_limit": "Where our DFT code holds a lanthanide's 4f shell in the core, it uses pslibrary's PAW files with an added f projector. That projector was set by agreement with VASP, so a repeat in VASP isn't wholly independent. "}, "run_times": ["melt and quench of 2 cells with the learned potential PET-MAD, 64 runs (164 atoms): 3,037 to 5,929 s each on 4 vCPUs (AMD EPYC, Intel Xeon).", "r²SCAN relaxation in our DFT code, 127 runs (164 atoms): 94 to 840 s each on 16 vCPUs (AMD EPYC, Intel Xeon).", "HSE06 single point in our DFT code, 4 runs (164 atoms): 530 to 1,198 s each on 16 vCPUs (AMD EPYC, Intel Xeon)."]}